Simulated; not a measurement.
{"what": "The passage of one O atom through monolayer h-BN with a 21.8° tilt boundary of pentagons and heptagons, with B–B bonds.", "series": ["Non-metal atoms through monolayer h-BN with a 21.8° tilt boundary of pentagons and heptagons, with B–B bonds (the atom changes)", "O atoms through openings in monolayer h-BN (the opening changes)"], "method": "Plane-wave PAW DFT in VASP 6.6.1, with Gaussian smearing of 0.01 eV, and a correction of the energy for the cell's dipole. Structures, and every value that names no other method, are from r²SCAN+rVV10 on Γ alone, at its own lattice constant. Structures, paths and vibrations are on quicker settings (450 eV, coarser grids and softer datasets), and the values under energies are single points at 500 eV. At each minimum and top the next lower total moment was tried too. So was the next higher, if the free guest and the empty sheet have that much, if moments were opposed, or if the gap for turning a spin was under 1.2 eV. Where a low-lying state had two or more unpaired electrons on separate atoms, one start with those opposed was tried as well. The values of HSE06+D3(BJ), rev-vdW-DF2, RPBE+D3(0) are single points at those structures, from r²SCAN+rVV10's lowest spin state and any of another total within 0.4 eV, and not their own minima or saddles. D3 is added by the library dftd3, with no three-body term. The periodic cell is neutral, with one guest, and the sheet free-standing, with no substrate or field. Spin is collinear, with no spin–orbit coupling. Energies are static, with no zero-point or thermal terms, except where they say so.", "search": "The learned potential PET-MAD-S 1.6 proposed the structures: it dropped the atom on up to ten spots of each face (or of one, where they're alike) and put it at 16 random places in the sheet, all within 2.3 Å of the defect's middle, and relaxed 6 ways through, of which 1 had its minima relaxed in DFT. The minima and tops given here were then relaxed in r²SCAN+rVV10, with every atom free and the cell fixed, by our own optimiser. A hop's images were roughly relaxed across it, each with a spring to its proposed place, and its saddle was then converged with no spring. A saddle's order was tested only in the guest's own vibrations. The atom was also dropped into the widest channel in r²SCAN+rVV10 itself, and straight over the potential's best landing if that lay within the sheet and no other drop had reached it. The path is the lowest over all those hops, which may be joined through copies by symmetry. Hops that looked far lower than the highest weren't climbed. No path was tried on which the atom stays behind in place of one of the sheet's, or carries one away, so a lower route may exist.", "lab_check": "This kind missed its only measured barrier: r²SCAN+rVV10 gives 4.2 eV for H through flat graphene, four times the 1.0 eV that one lab infers for it (Sun et al., arXiv:1912.09220), perhaps of another process. H's binding to graphene is within 3% of a value inferred from its lifetime on graphite, and Si's bond in graphene's vacancy within 4% of its imaged length. Six of seven observed sites or moments are right. The exception is H on h-BN, which is seen on B in a thin film, and here rests unbonded. Nothing is checked for the chalcogenides, or for a barrier at a defect.", "known_errors": "The search can miss a lower path or minimum. Two random cases that were searched again, harder and from another seed, gave the same within 1 meV, which is too few to say how often. The cell's size is still untested for atoms. The other functionals are at the main one's lattice constant, so part of their spread is strain. In graphene and h-BN, RPBE gains about 0.8 eV for each Å by which the sheet's bonds lengthen in all, which can be most of a low barrier, and rev-vdW-DF2 a third of that. ", "definitions": "A minimum counts if the guest has pulled none of the sheet's atoms from its place and lies within 3.1 Å of the defect's axis, or else only where no other was found. A landing is the lowest such one that an atom dropped from that side relaxed into, which can lie within the sheet, or any lower one on the paths at over 0.5 Å from the middle on that side, if the way from there has the same top. A barrier is the path's top over that landing, so it leaves out the energy to get away again afterwards. The binding energy is the free atom's and the empty sheet's, less that of the deepest minimum that counts, which needn't lie on the path. A height is over the sheet's middle plane, as that lies about the atom. ", "empty_sheet": {"cell": "B48N48", "lattice_constant_A": 2.498, "faces_are_alike": false, "widest_straight_channel_radius_to_the_nuclei_A": 1.59, "buckling_A": 2.22, "cell_moment_muB": 0, "gap_between_the_cells_levels_at_Γ_eV": {"r²SCAN+rVV10": 3.36, "HSE06+D3(BJ)": 4.17}, "about": "The cell holds two opposed boundaries, 9.7 Å apart. Its sides were relaxed beforehand in another program (our DFT code), and scaled to this lattice constant. The second boundary has the other element's like bonds, and the gap can be its."}, "free_atom_moment_muB": {"r²SCAN+rVV10": 2.0, "HSE06+D3(BJ)": 2.0, "rev-vdW-DF2": 2.0, "RPBE+D3(0)": 2.0}, "outcome": "In r²SCAN+rVV10 the top lies 4.8 eV under the free atom, so the barrier and any rate are only those of moving between two bound sites, and not of getting free. In r²SCAN+rVV10 the opening holds the atom 5.5 eV more tightly than the perfect sheet's face does, so getting away costs more than passing.", "energies": {"barrier_from_above_eV": {"r²SCAN+rVV10": 2.24, "HSE06+D3(BJ)": 2.21, "rev-vdW-DF2": 2.19, "RPBE+D3(0)": 2.29}, "barrier_from_below_eV": {"r²SCAN+rVV10": 1.3, "HSE06+D3(BJ)": 1.38, "rev-vdW-DF2": 1.15, "RPBE+D3(0)": 1.12}, "binding_energy_eV": {"r²SCAN+rVV10": 7.01, "HSE06+D3(BJ)": 6.81, "rev-vdW-DF2": 7.14, "RPBE+D3(0)": 6.75}, "top_over_the_free_atom_eV": {"r²SCAN+rVV10": -4.77, "HSE06+D3(BJ)": -4.6, "rev-vdW-DF2": -4.95, "RPBE+D3(0)": -4.46}, "deepest_minimum_over_half_a_molecule_of_O₂_eV": {"r²SCAN+rVV10": -4.2, "HSE06+D3(BJ)": -4.13, "rev-vdW-DF2": -4.08, "RPBE+D3(0)": -3.86}, "top_over_half_a_molecule_of_O₂_eV": {"r²SCAN+rVV10": -1.97, "HSE06+D3(BJ)": -1.92, "rev-vdW-DF2": -1.89, "RPBE+D3(0)": -1.57}, "deepest_minimum_over_an_adatom_on_the_perfect_sheet_eV": {"r²SCAN+rVV10": -5.46, "HSE06+D3(BJ)": -5.41, "rev-vdW-DF2": -5.2, "RPBE+D3(0)": -5.14}, "top_over_an_adatom_on_the_perfect_sheet_eV": {"r²SCAN+rVV10": -3.23, "HSE06+D3(BJ)": -3.2, "rev-vdW-DF2": -3.01, "RPBE+D3(0)": -2.85}}, "agreement": {"barrier_from_above": "The 4 functionals span 0.10 eV (4% of r²SCAN+rVV10's value), and agree on the sign.", "binding_energy": "The 4 functionals span 0.39 eV (6% of r²SCAN+rVV10's value), and agree on the sign.", "top_over_the_free_atom": "The 4 functionals span 0.49 eV (10% of r²SCAN+rVV10's value), and agree on the sign."}, "the_guest's_vibrations_per_cm": {"about": "Harmonic, and negative where imaginary. The sheet is held still, so the top's lowest, which is taken as the one along the path, can be real. Those under about 100, or 200 for H, are within the noise.", "at_the_landing_from_above": [419, 739, 871], "at_the_top": [-61, 780, 1269]}, "what_zero_point_energy_would_add_to_the_barrier_eV": 0.0, "rates": {"about": "Passages a second of an atom at the upper landing, by harmonic transition-state theory with no tunnelling: the prefactor times exp(−barrier/kT). The prefactor has only the guest's own vibrations and zero-point energy, with the sheet held still and soft or imaginary modes taken as at least 50 cm⁻¹, so it's rough, by a factor of ten or more. It leaves out getting away on the far side, and the atom's leaving, pairing or etching the sheet by easier ways.", "at_25_C": {"log10_of_the_prefactor_per_s": 12.7, "log10_of_the_rate_per_s": {"r²SCAN+rVV10": -25.2, "HSE06+D3(BJ)": -24.7, "rev-vdW-DF2": -24.3, "RPBE+D3(0)": -26.0}, "spread_in_decades": 1.7}, "at_400_C": {"log10_of_the_prefactor_per_s": 12.9, "log10_of_the_rate_per_s": {"r²SCAN+rVV10": -3.9, "HSE06+D3(BJ)": -3.7, "rev-vdW-DF2": -3.5, "RPBE+D3(0)": -4.3}, "spread_in_decades": 0.7}}, "landing_from_above": {"height_A": 1.24, "nearest_neighbours_A": {"B": [1.38, 1.38]}, "moment_in_the_guest's_paw_sphere_muB": 0.0, "guest_bader_charge_e": -1.61, "largest_move_of_a_sheet_atom_A": 0.52, "cell_moment_muB": 0, "gap_between_the_cells_levels_at_Γ_eV": {"r²SCAN+rVV10": 3.51, "HSE06+D3(BJ)": 4.31}}, "landing_from_below": {"height_A": -1.24, "nearest_neighbours_A": {"B": [1.38, 1.38]}, "moment_in_the_guest's_paw_sphere_muB": 0.0, "guest_bader_charge_e": -1.61, "largest_move_of_a_sheet_atom_A": 1.42, "cell_moment_muB": 0, "gap_between_the_cells_levels_at_Γ_eV": {"r²SCAN+rVV10": 3.45, "HSE06+D3(BJ)": 4.26}}, "top_of_the_path": {"height_A": -0.09, "nearest_neighbours_A": {"B": [1.31, 1.31]}, "moment_in_the_guest's_paw_sphere_muB": 0.0, "guest_bader_charge_e": -1.63, "largest_move_of_a_sheet_atom_A": 0.56, "sheet_bonds_opened": ["B–B from 1.66 to 2.33 Å"], "cell_moment_muB": 0, "gap_between_the_cells_levels_at_Γ_eV": {"r²SCAN+rVV10": 3.52, "HSE06+D3(BJ)": 4.34}, "energy_of_deforming_the_sheet_alone_eV": 3.5}, "path": {"about": "From above to below, in r²SCAN+rVV10 on the quicker settings. Energies count from the landing from above, and the images' include the smearing's entropy. Images are only roughly relaxed, on springs, and can lie a few per cent over a saddle. Of two humps in a hop that mirror each other only one was climbed.", "steps": [{"minimum_eV": 0.0, "height_A": 1.24, "nearest_neighbours_A": {"B": [1.38, 1.38]}}, {"hop": "climbed", "top_eV": 2.23, "images_height_A": [1.24, 0.82, 0.31, -0.09, -0.74, -1.05, -1.24], "images_eV": [0.0, 0.69, 1.89, 2.23, 1.64, 1.2, 0.97], "images_cell_moment_muB": [0.0, 0.0, 0.0, 0.0, 0.0, 0.0, 0.0]}, {"minimum_eV": 0.97, "height_A": -1.24, "nearest_neighbours_A": {"B": [1.38, 1.38]}}], "crosses_this_far_from_the_axis_A": 0.9}, "structures": {"about": "Cartesian positions in Å, from r²SCAN+rVV10, of the guest and then of 30 of the sheet's atoms about its way.", "cell": [[13.246, 0.0, 0.0], [0.0, 19.322, 0.0], [0.0, 0.0, 14.0]], "empty": ["N 2.84 1.18 1.13", "B 0.93 -3.14 0.42", "B 1.44 0.83 1.06", "B 1.44 -0.83 1.06", "N 0.45 -1.79 0.73", "B 3.67 0.00 1.07", "N 2.84 -1.18 1.12", "N 2.35 -3.44 0.37", "B 3.33 -2.42 0.67", "N 4.75 -2.55 0.50", "B -0.96 -1.41 0.69", "N -3.78 -1.18 1.12", "B -3.30 -2.42 0.67", "N -1.87 -2.55 0.50", "B -2.95 0.00 1.06", "N -1.51 0.00 0.83", "N -3.78 1.18 1.13", "B -3.30 2.42 0.67", "N 5.11 0.00 0.83", "N 0.00 -4.19 0.12", "B -1.41 -3.88 0.18", "N -1.87 2.55 0.50", "B -1.41 3.88 0.18", "N 0.45 1.79 0.73", "B -0.96 1.41 0.69", "B 0.93 3.14 0.42", "N 0.00 4.19 0.12", "N 2.35 3.44 0.37", "N 4.75 2.55 0.50", "B 3.33 2.42 0.67"], "landing_from_above": ["O 1.02 0.00 2.29", "N 2.86 1.21 1.27", "B 0.93 -3.15 0.42", "B 1.45 1.06 1.52", "B 1.45 -1.06 1.53", "N 0.45 -1.85 0.88", "B 3.66 0.00 1.18", "N 2.86 -1.20 1.27", "N 2.36 -3.42 0.34", "B 3.33 -2.40 0.67", "N 4.75 -2.52 0.44", "B -0.95 -1.42 0.79", "N -3.78 -1.18 1.13", "B -3.30 -2.41 0.67", "N -1.87 -2.54 0.51", "B -2.95 0.00 1.09", "N -1.50 0.00 0.90", "N -3.78 1.18 1.13", "B -3.30 2.41 0.66", "N 5.09 0.00 0.85", "N 0.00 -4.18 0.07", "B -1.41 -3.87 0.16", "N -1.87 2.54 0.50", "B -1.41 3.87 0.15", "N 0.45 1.85 0.87", "B -0.95 1.42 0.78", "B 0.93 3.15 0.41", "N 0.00 4.18 0.05", "N 2.36 3.42 0.33", "N 4.75 2.52 0.43", "B 3.33 2.40 0.66"], "landing_from_below": ["O 0.98 0.00 -1.13", "N 2.85 1.18 -0.11", "B 0.93 -3.20 0.43", "B 1.43 1.04 -0.35", "B 1.43 -1.04 -0.35", "N 0.45 -1.83 0.30", "B 3.66 0.00 0.00", "N 2.85 -1.18 -0.11", "N 2.35 -3.48 0.45", "B 3.33 -2.43 0.31", "N 4.75 -2.57 0.46", "B -0.95 -1.42 0.45", "N -3.78 -1.16 0.95", "B -3.29 -2.44 0.65", "N -1.86 -2.58 0.51", "B -2.94 0.00 0.86", "N -1.50 0.00 0.57", "N -3.78 1.16 0.95", "B -3.29 2.44 0.65", "N 5.09 0.00 0.35", "N -0.01 -4.28 0.38", "B -1.41 -3.94 0.35", "N -1.86 2.58 0.51", "B -1.41 3.94 0.35", "N 0.45 1.83 0.30", "B -0.95 1.42 0.45", "B 0.93 3.20 0.43", "N -0.01 4.28 0.38", "N 2.35 3.48 0.45", "N 4.75 2.57 0.46", "B 3.33 2.43 0.31"], "top_of_the_path": ["O 0.92 0.00 1.02", "N 2.89 1.24 1.31", "B 0.92 -3.35 0.73", "B 1.47 1.16 1.25", "B 1.47 -1.16 1.26", "N 0.42 -2.10 1.20", "B 3.66 0.00 1.18", "N 2.89 -1.24 1.32", "N 2.37 -3.55 0.61", "B 3.35 -2.49 0.84", "N 4.75 -2.58 0.54", "B -0.95 -1.51 0.98", "N -3.79 -1.18 1.11", "B -3.30 -2.44 0.71", "N -1.87 -2.61 0.65", "B -2.94 0.00 1.12", "N -1.49 0.00 1.06", "N -3.79 1.18 1.10", "B -3.30 2.44 0.70", "N 5.09 0.00 0.85", "N -0.01 -4.33 0.29", "B -1.41 -3.96 0.31", "N -1.87 2.61 0.63", "B -1.41 3.95 0.28", "N 0.42 2.10 1.18", "B -0.95 1.51 0.97", "B 0.92 3.35 0.71", "N -0.02 4.32 0.26", "N 2.37 3.55 0.59", "N 4.75 2.58 0.52", "B 3.35 2.49 0.82"]}, "run_times": ["r²SCAN+rVV10 relaxations of the perfect sheet's unit in VASP, at eight lattice constants (2 atoms): 412 s on 8 vCPUs (AMD EPYC).", "r²SCAN+rVV10 relaxation in VASP, with any trials of other spin states, 7 runs (96 to 97 atoms): 360 to 21,266 s each on 16 vCPUs (AMD EPYC, Intel Xeon).", "a search for resting places and paths, by the learned potential PET-MAD-S 1.6 (97 atoms): 402 s on 8 vCPUs (Intel Xeon).", "r²SCAN+rVV10 relaxation of one image across its path, in VASP, 5 runs (97 atoms): 1,308 to 2,221 s each on 16 vCPUs (AMD EPYC, Intel Xeon).", "r²SCAN+rVV10 search for a saddle in VASP, with the guest's vibrations and any trials of other spin states there (97 atoms): 3,400 s on 16 vCPUs (Intel Xeon).", "single points in VASP, with any trials of other spin states, by r²SCAN+rVV10, rev-vdW-DF2, RPBE+D3(0), 4 runs (96 to 97 atoms): 443 to 3,389 s each on 16 vCPUs (AMD EPYC).", "single points in VASP, with any trials of other spin states, by r²SCAN+rVV10, HSE06+D3(BJ), 4 runs (96 to 97 atoms): 779 to 1,979 s each on 32 vCPUs (AMD EPYC, Intel Xeon).", "single points in VASP, with any trials of other spin states, by r²SCAN+rVV10 (96 atoms): 410 s on 16 vCPUs (AMD EPYC).", "the guest's vibrations by finite differences, in r²SCAN+rVV10, in VASP (97 atoms): 850 s on 16 vCPUs (AMD EPYC).", "single points in VASP, with any trials of other spin states, by r²SCAN+rVV10, rev-vdW-DF2, RPBE+D3(0), 2 runs (1 to 2 atoms): 388 to 449 s each on 8 vCPUs (Intel Xeon).", "single points in VASP, with any trials of other spin states, by r²SCAN+rVV10, HSE06+D3(BJ), 2 runs (1 to 2 atoms): 246 to 275 s each on 8 vCPUs (Intel Xeon).", "single points in VASP, with any trials of other spin states, by r²SCAN+rVV10 (1 atoms): 135 s on 8 vCPUs (AMD EPYC).", "r²SCAN+rVV10 relaxation in VASP, with any trials of other spin states (2 atoms): 500 s on 8 vCPUs (AMD EPYC)."]}